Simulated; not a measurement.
{"formula": "Mg", "space_group": "I4/mmm", "property": "surface energy and work function", "of": {"face": "(1 0 1)", "termination": "Mg, with Mg at 2.49 Å beneath it as cut"}, "method": {"name": "r²SCAN on a slab", "program": "dft", "known_error": "In our r²SCAN tests, work functions were 0.2 eV too low on average and up to 0.7 (37 faces of 16 crystals), and five elements' mean surface energies within 21% of measurement; compounds' are untested."}, "notes": ["The surface stress is rough: in our test on one face of a metal, it went from 0.8 to 1.9 N/m with the mesh and the thickness.", "The cut breaks 44.3 Mg–Mg (3.08 to 3.61 Å) bonds per nm², for the two new faces together.", "The slab is bare and stoichiometric. A learned potential (PET-OMat) chose its cut and starting positions, from which r²SCAN relaxed it. A reconstruction may have been missed, and no other thickness was tried.", "The remaining notes are on the crystal's structure and ground state.", "A real form can lie above another if it is made at high pressure or temperature. DFT can also misrank two forms, as r²SCAN puts rutile above anatase, and hcp Co above bcc."], "values": {"surface_energy_J_per_m2": 0.66, "work_function_eV": 3.83, "tensile_surface_stress_averaged_over_directions_N_per_m": 1.2, "outer_atoms_move_out_from_slab_middle_A": {"Mg": 0.05}}, "measured": ["Measured on Mg (P63/mmc): mean surface energy 0.79 J/m².", "Measured on Mg (phase not stated): work function 3.66 eV (polycrystal, not well substantiated, photoelectric).", "Measured on Mg (P63/mmc): work function 3.7 eV (approximate value).", "Measured on Mg (P63/mmc): work function 3.66 eV."], "structure": {"cell": {"a": 3.614, "c": 3.448}, "sites": [["Mg", "2a", 0, 0, 0]], "relaxed_in": "r²SCAN", "starting_structure": "a calculated one from the Materials Project", "slab": {"atoms": 6, "thickness_A": 15.0, "surface_cell": {"a": 3.08, "b": 3.08, "gamma": 108.2}}}, "ground_state": {"method": "r²SCAN", "program": "dft", "energy_above_hull_meV_per_atom": 27, "magnetic_order": "none"}, "notes_on_the_results": {"notes": ["The remaining notes are on the crystal's structure and ground state.", "Another structure of this formula, a measured one (COD 9012001) in space group P6_3/mmc, lies 27 meV per atom below the crystal."]}, "run_times": {"this_property": ["The learned potential PET-OMat, first guess at the structure, which DFT may not use (1 atom): 8 s on 4 vCPUs (Intel Xeon).", "The learned potential PET-OMat, screening and relaxations of candidate slabs, 3 runs (at most 112 atoms): from 13 s (1 face) to 61 s (12 faces) on 16 vCPUs, summing to 91 s.", "r²SCAN relaxation in a fixed cell (6 atoms, 144 k-points, cell with vacuum, 3 steps): 16 s on 4 vCPUs (Intel Xeon).", "r²SCAN relaxation in a fixed cell, 3 runs (cell with vacuum): from 7 s (9 atoms, 110 k-points, 3 steps) to 12 s (18 atoms, 55 k-points, 3 steps) on 16 vCPUs (Intel Xeon), summing to 27 s.", "r²SCAN single point, 7 runs: from 14 s (1 atom, 8,424 k-points) to 43 s (2 atoms, 4,608 k-points) on 4 vCPUs (Intel Xeon), summing to 2.8 min.", "r²SCAN single point (18 atoms, 128 k-points, cell with vacuum): 22 s on 16 vCPUs (Intel Xeon).", "Together these used 50 vCPU-minutes.", "These runs were for 4 cuts of its faces together."]}}